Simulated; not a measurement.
{"kind": "the pinning of a ferroelectric domain wall by a point defect", "material": "HfO₂", "phase": "the polar orthorhombic phase (Pca2₁), with its long axis a, its polar and spacer layers of oxygen stacked along b, and its polar axis c. Its non-polar parent is taken as the cubic fluorite", "condition": "a bulk crystal strained across its polar axis, by −1% in both directions, with c relaxed, as in a film", "wall": "180° wall on (010), with the tetragonal pattern kept and the polar layers in register", "domains": "B is A under the operation (−a,b,−c) about a cation's site of the cubic fluorite. The tetragonal pattern is the oxygen columns' alternating shift along a.", "route": "As the wall moves, each oxygen stays within its own tetrahedron of cations.", "defect": "a vacancy of O, neutral", "site": "at (0.25, 0.75, 0.25) of the non-polar parent's cell. The oxygen's site has 3 cation neighbours in A and 3 in B", "method": "Plane-wave PAW DFT at 0 K, with no applied field and no zero-point energy, in our DFT code, whose builds are named with the runs below. The main method is r²SCAN+rVV10, on whose forces the structures were relaxed. The periodic cell has 216 sites and two walls, and is 45 Å long. Its vectors are held at the clean cell's, midway through a step. The defect repeats every 7.3 Å along the wall, one to 53 Å², and every energy is for that area. One wall was put at 4 places, 5.0 Å apart. At each, the defect began on its own site, wherever the switching had carried that, and its diffusion wasn't searched. Deep in a domain the defect lies 12.5 Å or more from either wall. Each time DFT relaxed it, the learned potential PET-MAD then relaxed 11 shaken copies, and DFT tried the lowest other forms that it found, and those from the wall's other places, if any. PET-MAD also relaxed up to 22 starts each time with one nearby oxygen moved by about 1 Å. DFT tried up to three low forms from those, and any like forms from the other places, short of a hop, which lowered none of the structures. Switching carries the defect along, and a wall that leaves it behind wasn't calculated. A wall's stated distance leaves out any slide or lean of under a fifth of a step. At its lowest place, the host's moves and any empty site count from a clean cell whose wall lies only about there, which can shift them by 0.1 Å or more. A climbing elastic band joins each place to the next. It began on the clean wall's path, and on another too where PET-MAD found a lower one from other orders of the moving rows. The values in r²SCAN, PBEsol, LDA and HSE06 are single points on the main method's structures, stretched to each one's own lattice, which tend to agree better than separate relaxations would. At this wall the LDA can favour the form halfway through a step, where it usually has no point. So its barriers, which count from a band's ends, can lie far under its highest climbs, as they did by 21 to 69% in three alloys that are rich in Zr. Our DFT code's energies are on a shifted 2×2×1 k-mesh, at a cutoff of 540 eV (510 in HSE06). Its search for lower electronic states was on for each of those points. They began as closed shells, and all of the main method's were also tested with spin.", "numerical_checks": "For 55 cases in AlN, GaN and ZnO, a cell of 1.5 or 2 times the area, with longer columns, changed 54 bindings by 0.012 eV on average (7% of their mean size, and 0.15 eV at most, though some under 0.04 eV rose by half or more), and one by 0.22 eV, or 46% (GaN's N vacancy with a charge of +3, which took another form in the wider cell). But the barrier through the defect, less the clean wall's, fell in 46 of the 47 that have one, on average by about 100% of its mean size, and in nine enough to change its sign. For three defects in PbTiO₃, at 2.25 times the area, those two changes were 27% and 87%. For six at HfO₂'s Pbca wall, at twice the area, they were 7% and 104%, and for a charged vacancy the second changed sign. At another of HfO₂'s (010) walls three bindings fell by 8 to 38%, most for a charged vacancy that had held the wall partway through a step. So barriers, and such bindings, hold only for the cell that is named. Other walls of fluorites, and the niobates, hadn't been compared so. In 16 cases VASP's bindings on the same structures differed by 4% on average. Three times as many shaken copies changed none of 15 defects in AlN, HfO₂ and PbTiO₃ by over 1 meV, but shakes can miss a lower form altogether. Only fluorites can have had such starts, and the method says if they did. ", "series": ["The 180° wall on (010), with the tetragonal pattern kept and the polar layers in register, moving so that each oxygen stays within its own tetrahedron of cations, in HfO₂, a bulk crystal strained across its polar axis, by −1% in both directions, with c relaxed, as in a film, with a defect at (0.25, 0.75, 0.25) of the non-polar parent's cell, in a supercell of 216 sites, changing the defect", "The 180° wall on (010), with the tetragonal pattern kept and the polar layers in register, moving so that each oxygen stays within its own tetrahedron of cations, in HfO₂, with a vacancy of O, neutral, at (0.25, 0.75, 0.25) of the non-polar parent's cell, changing the biaxial strain"], "lab_check": "No measured wall energy, barrier or binding energy was found for HfO₂ or ZrO₂, so these values are unchecked. Of the first twelve 180° walls calculated in Hf₀.₅Zr₀.₅O₂, the main method's lowest is the one that is locally Pbca, which is the one that has been imaged (PMC8814215). That is a weak test, since earlier calculations agree. A preprint's line scans find more La at two of HfO₂'s walls than in the domains (arXiv:2603.15041), and our mark, set beforehand, was that La paired with a vacancy binds by over 0.05 eV at more than half of the walls. It does so at four of the six that were calculated, one of them by only 0.07 eV, and the other two give no binding, since the vacancy hops. That too is weak, as it tests only a sign, and our rule for telling a hop was settled after those runs.", "frame": "The wall lies in the xy plane, with the domain A above it and B below, and a step moves it upwards, so that B grows. From the non-polar parent, A's cations are shifted against its anions towards +x, and B's towards −x, and at a 90° wall both towards +z as well. A row is a line of atoms along x.", "meanings": "The binding energy is how far the lowest of the wall's places lies below the defect deep in the domain that it prefers. It's about zero or negative for a defect that repels the wall. It's counted from the named site, and another may be far lower even in a domain. The highest climb is the largest rise from any place to a later one as the wall passes, where steps beyond those calculated are taken to have the clean barrier.", "binding_energy_eV": {"r²SCAN+rVV10": 0.07, "r²SCAN": 0.068, "PBEsol": 0.064, "LDA": 0.06, "HSE06": 0.073}, "energy_deep_in_B_less_that_deep_in_A_eV": {"r²SCAN+rVV10": 0.0, "r²SCAN": 0.0, "PBEsol": 0.0, "LDA": 0.0, "HSE06": 0.001}, "clean_wall's_barrier_eV": {"r²SCAN+rVV10": 0.213, "r²SCAN": 0.235, "PBEsol": 0.182, "LDA": 0.128, "HSE06": 0.193}, "barrier_of_the_step_through_the_defect_upwards_and_downwards_eV": {"r²SCAN+rVV10": [0.088, 0.088], "r²SCAN": [0.104, 0.104], "PBEsol": [0.095, 0.095], "LDA": [0.061, 0.062], "HSE06": [0.084, 0.084]}, "highest_climb_to_pass_the_defect_upwards_and_downwards_eV": {"r²SCAN+rVV10": [0.283, 0.283], "r²SCAN": [0.303, 0.303], "PBEsol": [0.246, 0.245], "LDA": [0.188, 0.187], "HSE06": [0.267, 0.266]}, "agreement": "The methods agree on the sign of the defect's binding energy to the wall, and span 18% of the largest value. The methods agree on the sign of the barrier of the step through the defect, as the mean of its two directions, less the clean wall's, and span 50% of the largest value. The methods agree on the sign of the highest climb to pass the defect, in the harder direction, less the clean wall's barrier, and span 19% of the largest value.", "as_the_wall_passes": {"states": ["defect deep in A", "wall 7.5 Å below the defect", "top of band 1", "wall 2.5 Å below the defect", "top of band 2", "wall 2.5 Å above the defect", "top of band 3", "wall 7.4 Å above the defect", "defect deep in B"], "energies_eV": {"r²SCAN+rVV10": [0.0, -0.004, 0.184, -0.07, 0.018, -0.07, 0.184, -0.004, 0.0], "r²SCAN": [0.0, -0.004, 0.203, -0.068, 0.036, -0.068, 0.203, -0.003, 0.0], "PBEsol": [0.0, -0.004, 0.157, -0.064, 0.031, -0.064, 0.157, -0.003, 0.0], "LDA": [0.0, -0.003, 0.111, -0.059, 0.002, -0.06, 0.111, -0.002, 0.0], "HSE06": [0.0, -0.005, 0.162, -0.073, 0.011, -0.073, 0.162, -0.004, 0.001]}}, "in_r²SCAN+rVV10": {"clean_wall_energy_mJ_per_m2": 465, "single_domain": {"lattice_Å": {"a": 5.179, "b": 4.967, "c": 5.076}, "tensile_stress_GPa": {"a": -5.3, "b": -5.1, "c": 0.0}, "change_of_polarisation_as_the_wall_passes_by_Berry_phases_µC_per_cm2": 114.3}, "deep_in_A": {"a vacancy of O": {"distances_of_the_nearest_counter_ions_from_the_empty_site_Å": [1.97, 2.09, 2.15, 3.25]}, "furthest_move_of_a_host_atom": "O, by 0.08 Å"}, "deep_in_B": {"a vacancy of O": {"distances_of_the_nearest_counter_ions_from_the_empty_site_Å": [1.97, 2.1, 2.15, 3.25]}, "furthest_move_of_a_host_atom": "O, by 0.08 Å"}, "at_the_lowest_of_the_wall's_places": {"a vacancy of O": {"distances_of_the_nearest_counter_ions_from_the_empty_site_Å": [1.95, 2.08, 2.13, 2.98]}, "furthest_move_of_a_host_atom": "O, by 0.12 Å"}}, "from_the_last_filled_level_to_the_first_empty_one_on_the_k-mesh_deep_in_A_deep_in_B_and_at_the_lowest_place_eV": {"r²SCAN+rVV10": [1.82, 1.82, 1.91], "HSE06": [2.43, 2.43, 2.53], "with_the_walls_and_no_defect": {"r²SCAN+rVV10": 5.06, "HSE06": 6.19}}, "structure_in_r²SCAN+rVV10": {"about": "The atoms within 3.9 Å of the defect at the lowest of the wall's places, in Å from it.", "atoms": ["Hf 0.862 0.788 1.556", "Hf -1.718 0.589 -1.011", "Hf 0.799 -1.686 -1.034", "O -0.454 -0.634 -2.336", "O 0.044 2.529 0.538", "O 0.078 -2.536 0.593", "O 2.474 -1.065 0.045", "O -2.573 -1.076 0.010", "O -0.455 1.938 -2.016", "O -0.445 -0.683 2.790", "O -2.475 1.468 0.597", "Hf -1.647 -1.912 1.589", "O 2.597 1.474 0.584", "O 2.091 -0.466 -2.403", "O -0.449 1.797 2.784", "O 2.080 -0.411 2.798", "Hf 3.315 0.596 -1.044", "Hf 0.818 0.914 -3.351", "O 2.083 2.146 -2.009", "Hf 0.791 3.488 -1.053", "O -0.461 -3.243 -1.997", "O -2.985 -0.458 -2.391"]}, "run_times": ["r²SCAN+rVV10 relaxation of the unit cell in our DFT code, with starts or steps proposed by the learned potential PET-MAD, and its Berry phases, 2 runs (12 atoms): 73 to 95 s each on 8 vCPUs (AMD EPYC).", "r²SCAN+rVV10 relaxations and elastic bands of a clean wall in our DFT code, with starts or steps proposed by the learned potential PET-MAD and a rough term for long-range fields (108 atoms): 9,140 s on 16 vCPUs (Intel Xeon).", "r²SCAN+rVV10 single points in our DFT code, with a search for lower electronic states, 3 runs (108 to 216 atoms): 713 to 8,414 s each on 16 vCPUs (AMD EPYC).", "r²SCAN+rVV10 relaxations and elastic bands of the clean wall in the defect's cell, in our DFT code, with starts or steps proposed by the learned potential PET-MAD (216 atoms): 5,732 s on 32 vCPUs (Intel Xeon).", "r²SCAN+rVV10 relaxations of the defect with the wall at one place, in our DFT code, with starts or steps proposed by the learned potential PET-MAD, 6 runs (215 atoms): 279 to 1,387 s each on 16 vCPUs (AMD EPYC, Intel Xeon).", "r²SCAN+rVV10 relaxations in our DFT code, where the defect's forms at the wall's places differed, from each other's: 7 s on 16 vCPUs (Intel Xeon).", "a search by the learned potential PET-MAD for forms of the defect with one anion moved far, and r²SCAN+rVV10 relaxations in our DFT code of any low ones, 6 runs (215 atoms): 267 to 1,557 s each on 16 vCPUs (AMD EPYC, Intel Xeon).", "r²SCAN+rVV10 elastic bands of one step of the wall, in our DFT code, with starts or steps proposed by the learned potential PET-MAD, 3 runs (215 atoms): 2,529 to 4,073 s each on 16 vCPUs (AMD EPYC, Intel Xeon).", "r²SCAN relaxation of the unit cell in our DFT code, with starts or steps proposed by the learned potential PET-MAD, and its Berry phases, 2 runs (12 atoms): 61 to 95 s each on 8 vCPUs (AMD EPYC).", "r²SCAN single points in our DFT code, with a search for lower electronic states, 2 runs (215 to 216 atoms): 1,873 to 2,217 s each on 16 vCPUs (AMD EPYC, Intel Xeon).", "PBEsol relaxation of the unit cell in our DFT code, with starts or steps proposed by the learned potential PET-MAD, and its Berry phases, 2 runs (12 atoms): 63 to 70 s each on 8 vCPUs (AMD EPYC).", "PBEsol single points in our DFT code, with a search for lower electronic states, 2 runs (215 to 216 atoms): 318 to 838 s each on 16 vCPUs (AMD EPYC, Intel Xeon).", "LDA relaxation of the unit cell in our DFT code, with starts or steps proposed by the learned potential PET-MAD, and its Berry phases, 2 runs (12 atoms): 55 to 97 s each on 8 vCPUs (AMD EPYC).", "LDA single points in our DFT code, with a search for lower electronic states, 2 runs (215 to 216 atoms): 610 to 1,158 s each on 16 vCPUs (Intel Xeon).", "HSE06 relaxation of the unit cell in our DFT code, with starts or steps proposed by the learned potential PET-MAD, 2 runs (12 atoms): 63 to 91 s each on 8 vCPUs (AMD EPYC).", "HSE06 single points in our DFT code, with a search for lower electronic states (216 atoms): 6,193 s on 32 vCPUs (Intel Xeon).", "HSE06 single points in our DFT code, with a search for lower electronic states (215 atoms): 318 s on one H100."]}